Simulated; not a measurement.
{"formula": "CsOsTaO6", "space_group": "Imma", "property": "electric field gradients and quadrupole couplings", "method": {"name": "r²SCAN", "program": "dft", "known_error": "These runs use the DFT code's usual PAW data, as the ground state did."}, "notes": ["The gradients are for atoms at rest. Vzz is the tensor's principal value of largest size. A coupling is the size of eQVzz/h, for the isotope's tabulated quadrupole moment Q (Stone, IAEA, INDC(NDS)-0833, 2021). A site's number counts its element's sites in the structure's order.", "Spin–orbit coupling is left out, which can move the gradients at and beside Os and Ta. In our tests it moved some heavy elements' by next to nothing, and Bi's in Bi₂Se₃ by over half.", "We haven't compared a gradient at Os with measurement, so the known error doesn't cover it.", "The gradients are those of the magnetic state, whose order, uneven filling of the orbitals or slight distortion can give a site a gradient or an asymmetry that the structure's symmetry forbids. Where it makes a site's atoms differ, the largest is given. An NQR line leaves out the hyperfine field of that order, which would split it.", "The gradient at Os depends on how its open d shell is filled, which spin–orbit coupling, left out here, can change. In our tests on four salts of Fe with nearly degenerate d orbitals, the splittings were mostly 1.6 to 3 times too large.", "The remaining notes are on the crystal's structure and ground state.", "Without a U, r²SCAN can turn an insulating oxide or halide with moments into a metal.", "The magnetic orders were compared without spin–orbit coupling, which is strong on Os, and can change which is lowest.", "r²SCAN can give a metal moments that are too large, or that the real one lacks, and can choose the wrong order."], "caution": "Some of these results are doubtful; see the notes after them.", "values": {"sites": {"Cs": {"Vzz_1e21_V_per_m2": -0.69, "asymmetry": 0.33, "isotope": "133Cs", "quadrupole_coupling_size_MHz": 0.057, "highest_NQR_line_MHz": 0.012}, "Os": {"Vzz_1e21_V_per_m2": -14.4, "asymmetry": 0.45, "Vzz_axis": "at 50° to its shortest bond (to O)", "isotope": "189Os", "quadrupole_coupling_size_MHz": 300, "highest_NQR_line_MHz": 155}, "Ta": {"Vzz_1e21_V_per_m2": -14.1, "asymmetry": 0.72, "isotope": "181Ta", "quadrupole_coupling_size_MHz": 1078, "highest_NQR_line_MHz": 218}, "O1": {"Vzz_1e21_V_per_m2": 7.38, "asymmetry": 0.63, "isotope": "17O", "quadrupole_coupling_size_MHz": 4.57, "highest_NQR_line_MHz": 1.28}, "O2": {"Vzz_1e21_V_per_m2": -0.95, "asymmetry": 0.81, "isotope": "17O", "quadrupole_coupling_size_MHz": 0.59, "highest_NQR_line_MHz": 0.161}, "O3": {"Vzz_1e21_V_per_m2": 4.85, "asymmetry": 0.37, "isotope": "17O", "quadrupole_coupling_size_MHz": 3.0, "highest_NQR_line_MHz": 0.878}}}, "structure": {"cell": {"a": 7.23, "b": 7.381, "c": 10.348}, "sites": [["Cs", "4e", 0, 0.25, 0.6247], ["Os", "4c", 0.25, 0.25, 0.25], ["Ta", "4a", 0, 0, 0], ["O", "4e", 0, 0.25, 0.3118], ["O", "4e", 0, 0.25, 0.9357], ["O", "16j", 0.1923, 0.0686, 0.1268]], "relaxed_in": "r²SCAN", "starting_structure": "a calculated one from the Alexandria database"}, "ground_state": {"method": "r²SCAN", "program": "dft", "energy_above_hull_meV_per_atom": 7, "magnetic_order": "ferromagnetic", "kind_of_order_is_decided_in_this_method": false}, "notes_on_the_results": {"notes": ["By Löwdin's projections in the DFT code, Os's d orbitals hold 5.56 electrons, and dxy + dx²−y² − (dxz + dyz)/2 − dz² is −0.09, with z along the axis of Vzz. These counts move charge from anions to cations, so they compare only between sites with like neighbours, and to about 0.03 electron. A positive imbalance makes Vzz more positive, but uneven p orbitals, which aren't counted, often outweigh it.", "At Cs, Ta, O1, O2 and O3, a coarser mesh of k-points may change the gradient by up to a quarter, or by 0.04 × 10²¹ V/m² where it is small.", "Where the asymmetry is near 1, Vzz's sign and axis say little.", "The remaining notes are on the crystal's structure and ground state.", "The magnetic order is undecided, since the lowest states are too close to rank with confidence."]}, "run_times": {"this_property": ["r²SCAN single point with electric field gradients (18 atoms, 9×9×9 k-mesh, spin-polarised): 33 s on 16 vCPUs (Intel Xeon).", "r²SCAN single point with electric field gradients on a coarser k-mesh as a check (18 atoms, 7×7×7 k-mesh, spin-polarised): 78 s on 4 vCPUs (Intel Xeon).", "r²SCAN single point (18 atoms, 384 k-points, spin-polarised): 68 s on 16 vCPUs (Intel Xeon).", "Together these used 32 vCPU-minutes."]}}